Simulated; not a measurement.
{"formula": "Y10Ge3Si3", "space_group": "P-62m", "property": "orbital make-up of the electronic states", "method": {"name": "r²SCAN, with Löwdin's projections of the states", "program": "our DFT code", "known_error": "In our tests on 61 crystals, our DFT code and VASP agreed within 0.05 eV on a centre and 1 point on a share nine times in ten, but another choice of orbitals often changes a share by 10 to 60% of itself, and typically moves a centre by 0.1 eV, or by 0.3 for an early metal's d and 0.7 for a metal's p."}, "notes": ["Our DFT code projects the states on free atoms' orbitals, made orthogonal by Löwdin's method, and our own script averages over energy, so counts and shares are approximate.", "A shell's centre is the mean energy of the middle 80% of its filled states, over all its element's atoms, and its marks are the means around their 10% and 90% points. Its count includes its share of the bonds, so a formally empty shell has one too.", "Energies are from the Fermi level, and states are counted down to −17 eV. A shell may have gaps between its marks, so its centre is a mean and needn't be a level. Weight in a distant band can pull a mark far out, and the centre too.", "Densities of states are of both spins, and are converged to about 5%, except beside narrow peaks and in dips. Those at the Fermi level are averaged over about 0.1 eV, so beside a steep edge they take in its tail.", "The rest of the states lies in shells that aren't named, such as most elements' outer s, or in no orbital, as between the atoms. Most metals' empty p shells aren't projected on, so their neighbours' counts and shares take in part of that weight.", "The d shell of Y is wide enough to take in part of the neighbours' states, so its weight in the filled states and at the Fermi level can be too high."], "values": {"filled_shells": {"Y 4d": {"electrons_per_atom": 2.0, "centre_eV": -1.87, "lower_mark_eV": -6.0, "upper_mark_eV": -0.3}, "Ge 4s": {"electrons_per_atom": 1.4, "centre_eV": -8.42, "lower_mark_eV": -8.9, "upper_mark_eV": -6.6}, "Ge 4p": {"electrons_per_atom": 3.2, "centre_eV": -2.15, "lower_mark_eV": -3.6, "upper_mark_eV": -1.1}, "Si 3p": {"electrons_per_atom": 3.2, "centre_eV": -2.12, "lower_mark_eV": -3.5, "upper_mark_eV": -1.1}}, "states_at_the_fermi_level_per_eV_per_atom": 0.5, "mean_states_per_eV_per_atom_in_ranges_from_the_fermi_level": {"−1.5 to 0 eV": 0.66, "−0.3 to 0 eV": 0.48, "0 to 0.3 eV": 0.55, "0 to 1.5 eV": 0.76}, "shares_at_the_fermi_level_percent": {"Y 4d": 88, "Si 3p": 3, "Ge 4p": 3, "the rest": 6}, "states_at_the_fermi_level_per_eV_per_atom_of_its_element": {"Y 4d": 0.71, "Ge 4s": 0.006, "Ge 4p": 0.07, "Si 3p": 0.071}}, "structure": {"cell": {"a": 8.475, "c": 6.421}, "sites": [["Y", "3f", 0.2433, 0, 0], ["Y", "3g", 0.7569, 0, 0.5], ["Y", "4h", "1/3", "2/3", 0.2523], ["Ge", "3f", 0.6064, 0, 0], ["Si", "3g", 0.3934, 0, 0.5]], "relaxed_in": "r²SCAN", "starting_structure": "a calculated one from the Materials Project"}, "ground_state": {"method": "r²SCAN", "program": "our DFT code", "energy_above_hull_meV_per_atom": 0, "magnetic_order": "none"}, "notes_on_the_results": {"notes": ["Within 1.5 eV of the Fermi level the density of states, per eV and atom and averaged over about 0.1 eV, is highest (1.72) at −1.20 eV. It stays above half of that from −1.38 to −1.07 eV. Within 1.5 eV of the Fermi level it is lowest (0.12) at −0.80 eV."]}, "run_times": {"this_property": ["Our DFT code, r²SCAN single point with density of states (16 atoms, 150 k-points, 810-point k-mesh for the density of states): 47 s on 16 vCPUs (AMD EPYC)."]}}